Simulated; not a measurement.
{"material": "amorphous As₃₀Ge₁₅Sb₁₃Te₄₂", "family": "selector and phase-change alloys", "design": {"base": "Te", "second": "Ge", "second_percent": 15, "third": "As", "third_percent": 30, "fourth": "Sb", "fourth_percent": 13}, "nominal_atomic_percent": {"As": 30.0, "Ge": 15.0, "Sb": 13.0, "Te": 42.0}, "method": "A learned potential (a NEP) cooled 6 melts of about 100 atoms (starting temperature 1200 K) at 0.7 K/ps, under 0.3 GPa, and another, PET-MAD, annealed them. r²SCAN+rVV10 then relaxed each glass's atoms and volume at 0 K. The melts were cooled under a load, which was chosen to bring six trial glasses near their measured densities. So fast a quench leaves more disorder than a real glass has, and the composition may really crystallise or unmix. The cells were relaxed in r²SCAN+rVV10 at one k-point, without spin, first by VASP and then more tightly by our DFT code, which moved a cell's atoms by up to 1.85 Å. The density, the neighbours, the spectrum and HSE06's levels are our DFT code's, of the cells as it left them. The moduli, the formation energy and any dielectric constant are VASP's, of the cells as VASP had left them. A cell counts as relaxed if no force is over 0.15 eV/Å. A learned potential proposes how the ions follow a strain or a field, and directions in which it slides are pinned. That can leave one cell's modulus a fifth too high. The moduli are Voigt's averages, an upper bound. Neighbours are counted within 0.4 Å of the sum of their covalent radii but not across four-membered rings, and their means are over the atoms. The mean bond length averages each kind of bond's median. The formation energy is from the elements' crystals and molecules, whose runs had their own cutoff and k-meshes, with no correction. The electrons' responses are plain r²SCAN's. The spectrum is our DFT code's, of independent electrons on a 2×2×2 mesh, with the empty bands raised by HSE06's shift. Tauc's line is fitted where α is 100,000 to 400,000 per cm. The index is at 1550 nm, from that spectrum alone. The index leaves out the defects' absorption, below the Tauc gap or under 0.25 eV in r²SCAN. A nearly gapless cell's index can be a fifth from the others'. In plain r²SCAN the mean gap of the cells is 0.54 eV at Γ, but 0.39 eV on the spectrum's mesh, so a gap at Γ can overstate a cell's band gap.", "check_against_measurements": {"summary": "Against measurements on chalcogenide films and glasses, this method's mean error, and its root-mean-square error in a change, were: density 3% low and 4% (32 cases, and 1 with no value); Young's modulus 14% low and 20% (32 cases); index 7% high and 11% (18 cases); dielectric constant κ 4% high and 24% (8 cases, and 2 with no value); Tauc gap 22% low and 29% (27 cases). Over amorphous materials of all sorts, they were 1% high and 2% for 50 bond lengths, and 1% high and 13% for 53 coordination numbers. Between like materials the Tauc gap did no better than predicting no change. There were too few cases to judge dielectric constant κ. No formation energy or thermal conductivity was compared. The check didn't have our DFT code's relaxation, spectra and levels, so the errors with those are untested.", "properties": {"density": {"bar": "met", "least_change_taken_as_resolved": "10%"}, "Young's modulus": {"bar": "missed, with an error in a change of 20%, against a bar of 13% and 44% for predicting no change", "least_change_taken_as_resolved": "22%"}, "refractive index": {"bar": "missed, with an error in a change of 11%, against a bar of 3.5% and 22% for predicting no change", "least_change_taken_as_resolved": "13%"}, "mean bond length": {"bar": "missed, with an error in a change of 2.7% among films, against a bar of 2% and 22% for predicting no change", "least_change_taken_as_resolved": "4%"}, "mean coordination number": {"bar": "missed, with an error in a change of 13% (15% among films), against a bar of 10% and 69% for predicting no change", "least_change_taken_as_resolved": "17%"}}, "failed": {"Tauc gap, between like materials": "an error in a change of 29%, against a bar of 9% and 24% for predicting no change"}}, "density_g_per_cm3": {"mean": 5.398, "standard_error": 0.029, "cells": 6}, "youngs_modulus_gpa": null, "refractive_index": {"mean": 4.471, "standard_error": 0.094, "cells": 6}, "static_dielectric_constant": {"mean": 26.858, "standard_error": 2.199, "cells": 2}, "tauc_gap_ev": {"mean": 0.646, "standard_error": 0.036, "cells": 6}, "mean_coordination": {"mean": 2.783, "standard_error": 0.02, "cells": 6}, "mean_bond_length_angstrom": {"mean": 2.652, "standard_error": 0.006, "cells": 6}, "formation_energy_ev_per_atom": {"mean": 0.068, "standard_error": 0.002, "cells": 6}, "reuss_lower_bound_on_youngs_modulus_gpa": null, "neighbours": {"As": {"As": {"number": 1.433, "median_distance_angstrom": 2.487}, "Ge": {"number": 0.611, "median_distance_angstrom": 2.48}, "Sb": {"number": 0.3, "median_distance_angstrom": 2.706}, "Te": {"number": 0.683, "median_distance_angstrom": 2.639}}, "Ge": {"As": {"number": 1.222, "median_distance_angstrom": 2.48}, "Ge": {"number": 0.156, "median_distance_angstrom": 2.504}, "Sb": {"number": 0.089, "median_distance_angstrom": 2.729}, "Te": {"number": 2.322, "median_distance_angstrom": 2.643}}, "Sb": {"As": {"number": 0.692, "median_distance_angstrom": 2.706}, "Ge": {"number": 0.103, "median_distance_angstrom": 2.729}, "Sb": {"number": 0.103, "median_distance_angstrom": 2.904}, "Te": {"number": 2.282, "median_distance_angstrom": 2.87}}, "Te": {"As": {"number": 0.488, "median_distance_angstrom": 2.639}, "Ge": {"number": 0.829, "median_distance_angstrom": 2.643}, "Sb": {"number": 0.706, "median_distance_angstrom": 2.87}, "Te": {"number": 0.103, "median_distance_angstrom": 2.789}}}, "spectrum": {"note": "Near and below the gap it includes the defect states that so fast a quench leaves. There one cell's transition can dominate, and so coarse a mesh can exaggerate it. Points that those lowest transitions dominate are left out.", "photon_energy_ev": [0.1, 1.1, 1.6, 2.1, 2.6, 3.1, 3.6], "epsilon_2": [0.0, 6.509, 11.332, 14.947, 16.389, 16.301, 14.915]}, "each_cells_hse06_gap_between_levels_at_gamma_ev": [0.854, 0.722, 0.737, 0.712, 0.82, 0.868], "hse06_shift_of_the_spectrum_ev": 0.288, "each_cells_refractive_index": [4.261, 4.621, 4.811, 4.516, 4.208, 4.389], "notes_on_the_results": {"why_null": "Values of youngs_modulus_gpa and reuss_lower_bound_on_youngs_modulus_gpa that aren't known to be sound are left out.", "remarks": ["Cell 1 gave no response to a field. As VASP had left it, its gap in r²SCAN is under 0.25 eV on the spectrum's finer mesh, which is too narrow for a finite field, and its response is left out.", "Cell 3 gave no response to a field. As VASP had left it, its Born charges missed their sum rule by over 0.1 e an atom, as a stalled run's can, and it is left out.", "HSE06's highest filled and lowest empty levels at Γ may be a defect's.", "HSE06's shift is how much further apart it puts the six levels on each side of the gap, on average, than r²SCAN does.", "Tauc's line is fitted to the cells' mean r²SCAN spectrum of independent electrons, raised by HSE06's shift, where α is 100,000 to 400,000 cm⁻¹.", "The cells that have a spectrum have a mean density of 5.398 g/cm³.", "These cells' mean spectrum absorbs at the index's wavelength (α is about 30,000 cm⁻¹), so that figure is the real part."]}, "run_times": ["melt and quench on a learned NEP in LAMMPS, and an anneal on PET-MAD-S 1.6, 6 runs (98 to 102 atoms): 833 to 956 s each on 4 vCPUs (AMD EPYC).", "r²SCAN+rVV10 relaxation in our DFT code, 6 runs (98 to 102 atoms): 79 to 382 s each on 8 vCPUs (AMD EPYC).", "r²SCAN optical spectrum and HSE06 levels in our DFT code, 6 runs (98 to 102 atoms): 111 to 166 s each on 16 vCPUs (AMD EPYC)."]}